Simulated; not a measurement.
{"formula": "HfNiGe", "space_group": "F-43m", "property": "infrared spectrum", "method": {"name": "r²SCAN, from the harmonic vibrations at Γ and the Born charges", "program": "dft", "known_error": "In our tests of r²SCAN on 200 measured infrared and Raman lines of 41 crystals, half of the frequencies were within 1.6% and nine in ten within 7%, soft ones worst, but no intensity was compared with a measurement."}, "notes": ["By symmetry, the optical modes are 2T2, seen in both Raman and infrared spectra.", "Only a few kinds of bond are examined in naming a mode's motion, so it may also stretch others.", "The lines are at their harmonic, transverse frequencies. Stability away from Γ wasn't calculated. Intensities are areas, averaged over directions and for a mole of the formula as it's written. A relative one has the largest as 100. Only the main shares of the kinetic energy are given.", "The values leave out spin–orbit coupling.", "The remaining notes are on the crystal's structure and ground state.", "In an intermetallic compound, boride, carbide or silicide of a transition metal, the gap in r²SCAN can be too wide as well as too narrow."], "values": {"infrared_active_lines": 2, "strongest_line_cm-1": 246, "its_intensity_km_per_mol": 735, "total_intensity_km_per_mol": 769, "highest_polar_longitudinal_frequency_cm-1": 274, "lines": [{"frequency_cm-1": 198, "symmetry": "T2", "relative_intensity": 5, "raman_active": true, "kinetic_energy": "Ge 65%, Hf 34%"}, {"frequency_cm-1": 246, "symmetry": "T2", "relative_intensity": 100, "raman_active": true, "kinetic_energy": "Ni 80%", "motion": "stretches Ni–Ge"}]}, "structure": {"cell": {"a": 5.818}, "sites": [["Hf", "4a", 0, 0, 0], ["Ni", "4c", 0.25, 0.25, 0.25], ["Ge", "4b", 0.5, 0.5, 0.5]], "relaxed_in": "r²SCAN", "starting_structure": "a calculated one from the Open Quantum Materials Database"}, "ground_state": {"method": "r²SCAN", "program": "dft", "energy_above_hull_meV_per_atom": 0, "magnetic_order": "none"}, "notes_on_the_results": {"notes": ["The Born charges, as means over directions and each element's atoms, are 2.80 for Hf, −3.53 for Ni and 0.73 for Ge. A flat surface's strongest phonon polariton, at which the permittivity is −1, lies at 273 cm⁻¹."]}, "run_times": {"this_property": ["r²SCAN DFPT Γ-point phonons, permittivity and Born charges with their ground state (3 atoms, 7×7×7 k-mesh, further k-points of its own for the field's response): 24 s on 4 vCPUs (Intel Xeon)."]}}